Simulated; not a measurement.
{"formula": "LaNiO2", "space_group": "P4/mmm", "property": "the thermal expansion, the Grüneisen parameter, and the volume and bulk modulus when warm", "method": {"name": "quasi-harmonic phonons, starting from the crystal as relaxed in r²SCAN+U (U = 2.4 eV on Ni)", "program": "The DFT code; the learned potential PET-OMat; the learned potential PET-MAD", "settings": {"functional": "PBEsol", "axes": false}, "run_in": "PBEsol", "by_quantity": ["bulk modulus: PBEsol, Reuss's bound at 300 K, on the crystal relaxed again in that", "Grüneisen parameter: PBEsol, quasi-harmonic to first order, at 300 K, on the crystal relaxed again in that", "heat capacity: PBEsol, quasi-harmonic to first order, at constant pressure, with the electrons' part, if any, at 300 K, on the crystal relaxed again in that", "linear thermal expansion: PBEsol, quasi-harmonic to first order, at 300 K, on the crystal relaxed again in that; a mean over directions", "mean linear thermal expansion: PBEsol, quasi-harmonic to first order, on the crystal relaxed again in that; a mean over directions"], "in_general": "Phonons at a few wavevectors are calculated with the crystal pulled and pushed, after relaxing it in the chosen functional. Grüneisen's relation gives the expansion, at the volume of 0 K. Further anharmonicity and magnetic disorder are left out. For 50 simple crystals at 300 K, PBEsol and r²SCAN were typically 5–10% off measurement, and one time in ten a quarter off (Adachi, 2009; Corruccini and Gniewek, 1961; others). The DFT code gives the forces and stresses. Our own scripts take the compliance and the phonons by finite differences, and sum over the modes. Learned potentials, on structures that they relaxed, usually guide the choice of wavevectors and swelling.", "caveats": ["Learned potentials only chose its wavevectors and screened its stability.", "Here the full approximation takes each frequency as a straight line in the strain. In our test on seven cubic crystals, a fifth to a third of its rise over the first-order value came from that simplification.", "This first-order formula was chosen here over the full quasi-harmonic one because it matched measured expansions better, and this crystal may have been among those compared."]}, "caution": "Some of these results are doubtful; see the notes after them.", "structure": {"cell": {"a": 3.984, "c": 3.339}, "sites": [["La", "1a", 0, 0, 0], ["Ni", "1d", 0.5, 0.5, 0.5], ["O", "2e", 0, 0.5, 0.5]], "relaxed_in": "r²SCAN+U (U = 2.4 eV on Ni)", "starting_structure": "a calculated one from the Materials Project"}, "values": {"mean_linear_thermal_expansion_at_300_K_by_PBEsol_in_10⁻⁶/K": 12.1, "mean_linear_thermal_expansion_from_300_to_1000_K_by_PBEsol_in_10⁻⁶/K": 13.1, "mean_Grüneisen_parameter_at_300_K_by_PBEsol": 2.02, "thermal_pressure_coefficient_at_300_K_by_PBEsol_in_MPa/K": 5.75, "Reuss_bulk_modulus_at_300_K_by_PBEsol_in_GPa": "154.2 (and 162.4 at 0 K without vibrations)", "heat_capacity_at_constant_pressure_at_300_K_by_PBEsol_in_J/(K·mol_of_atoms)": 22.4, "volume_at_300_K_with_vibrations_by_PBEsol_in_Å³_per_atom": "12.87 (and 12.69 without them)", "mean_linear_thermal_expansion_at_300_K_in_the_full_quasi-harmonic_approximation_by_PBEsol_in_10⁻⁶/K": 13.0, "share_of_the_positive_part_of_the_expansion_at_300_K_that_modes_with_a_negative_Grüneisen_parameter_cancel_by_PBEsol_in_%": 0}, "notes_on_the_results": {"notes": ["Thermal expansion, quasi-harmonic to first order, in the DFT code with PBEsol, after relaxing the crystal again in that method, to 12.69 Å³ per atom. Its largest moment there is 0.55 μB, where r²SCAN+U gave 1.07. The phonons are frozen waves at 2 special wavevectors, in supercells of up to 16 atoms, with the crystal pulled and pushed by up to 0.8%. The wavevectors were chosen by the learned potential PET-MAD, which gives 12.5 × 10⁻⁶/K for the mean coefficient, on a structure that the potential relaxed and DFT didn't. In our tests such a set typically missed a denser one's mean coefficient by 1%, and one time in ten by 4%.", "At 300 K the mean linear coefficient is 12.1 × 10⁻⁶/K. The mean coefficient is 6.5 at 100 K, 10.6 at 200 K, 12.7 at 400 K, 13.1 at 500 K, 13.3 at 700 K, 13.4 at 1000 K and 13.3 at 1300 K, and averages 13.1 from 300 to 1000 K. The modes and the stiffness are kept as at 0 K, so a real crystal's coefficient usually rises further when hot.", "At 300 K the coefficient is the mean Grüneisen parameter, 2.02, times the heat capacity, 2.84 J/(K cm³), over three times the bulk modulus, 158.2 GPa by Reuss's bound, all at the volume that zero-point motion gives at 0 K. The first two multiply to the thermal pressure coefficient, by which the pressure rises at fixed volume: 5.75 MPa/K. The full quasi-harmonic approximation, which lets the crystal soften as it swells, gives 13.0 × 10⁻⁶/K, which is no surer. Here the full approximation takes each frequency as a straight line in the strain. In our test on seven cubic crystals, a fifth to a third of its rise over the first-order value came from that simplification.", "The lowest third of the modes, at 112 cm⁻¹ on average and with 68% of their kinetic energy on La, have a Grüneisen parameter of 1.85, and add 4.1 × 10⁻⁶/K to the mean coefficient. For the middle third (225 cm⁻¹, 57% on O) those are 2.37 and 4.9, and for the highest (405 cm⁻¹, 90% on O) 1.93 and 3.2. In our test, a finer set of wavevectors typically moved such a parameter by under 0.1, but by up to 0.4, and a frequency by up to 6%. The electrons add −0.1 × 10⁻⁶/K to the mean coefficient. Modes with a negative Grüneisen parameter cancel under 1% of what the rest adds.", "Zero-point motion changes the static crystal's volume by +0.71%, and warming to 300 K by a further +0.70%, which makes 12.87 Å³ per atom. That takes the bulk modulus from the static crystal's 162.4 GPa to 154.2. The heat capacity at 300 K is 21.9 J/(K·mol of atoms) at constant volume, and 22.4 at constant pressure. Of each, 0.1 is the electrons'.", "The calculated modes' frequencies follow, in cm⁻¹ at the volume of 0 K, with each one's Grüneisen parameter under an even pressure in brackets. At q = (1/4, 1/4, 0), which stands for 50.0% of the zone: 69 (3.69), 98 (2.16), 119 (1.30), 132 (1.39), 201 (2.49), 210 (3.17), 216 (1.29), 254 (2.44), 257 (3.04), 405 (1.49), 440 (2.15), 529 (1.39). At q = (1/4, 1/4, 1/2), which stands for 50.0% of the zone: 85 (−0.01), 102 (2.75), 104 (2.22), 182 (1.25), 183 (2.68), 232 (1.56), 247 (2.29), 274 (2.71), 301 (1.80), 318 (1.96), 434 (2.18), 537 (1.41). Here q is in the reciprocal axes of the conventional cell.", "In DFT the crystal is stable at the wavevectors that were calculated, near the volume that zero-point motion gives it, and hasn't been tested elsewhere. The electrons are smeared by 0.25 eV, which can hide an instability that comes from states near the Fermi level. The crystal is stable throughout the zone in the learned potential PET-MAD, on a structure that the potential relaxed and DFT didn't. Left out are defects, melting and other changes of phase, and any anharmonicity beyond the modes' shift with strain. The spins keep their order at 0 K, so what its loss does to the volume, which makes Invar and other magnets shrink, is left out too. The wavevectors were chosen without spins, as the moments are small."], "on_the_method": {"caveats": ["The wavevectors were chosen by the learned potential PET-MAD, which gives 12.5 × 10⁻⁶/K for the mean coefficient, on a structure that the potential relaxed and DFT didn't. In our tests such a set typically missed a denser one's mean coefficient by 1%, and one time in ten by 4%.", "For the middle third (225 cm⁻¹, 57% on O) those are 2.37 and 4.9, and for the highest (405 cm⁻¹, 90% on O) 1.93 and 3.2. In our test, a finer set of wavevectors typically moved such a parameter by under 0.1, but by up to 0.4, and a frequency by up to 6%."]}}, "run_times": {"this_calculation": ["PBEsol single point, 10 runs (8 atoms, spin-polarised): from 13 s (80 k-points) to 1.9 min (1,408 k-points) on 4 vCPUs, summing to 13 min.", "PBEsol single point, 8 runs (16 atoms, spin-polarised): from 30 s to 80 s (both of those: 150 k-points) on 16 vCPUs, summing to 6.8 min.", "PBEsol relaxation (8 atoms, 350 k-points, spin-polarised, 6 steps): 1.9 min on 4 vCPUs (Intel Xeon).", "PBEsol relaxation (8 atoms, 882 k-points, spin-polarised, 5 steps): 73 s on 16 vCPUs (Intel Xeon).", "The learned potential PET-OMat, relaxation, and quasi-harmonic phonons in supercells (4-atom unit cell): 31 s on 4 vCPUs (Intel Xeon).", "The learned potential PET-MAD, relaxation, and quasi-harmonic phonons in supercells (4-atom unit cell): 44 s on 4 vCPUs (Intel Xeon).", "Together these used 3.2 vCPU-hours."]}}